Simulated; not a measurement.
{"formula": "CsNa(NO3)2", "space_group": "C2/c", "property": "orbital make-up of the electronic states", "method": {"name": "r²SCAN, with Löwdin's projections of the states", "program": "our DFT code", "known_error": "In our tests on 61 crystals, our DFT code and VASP agreed within 0.05 eV on a centre and 1 point on a share nine times in ten, but another choice of orbitals often changes a share by 10 to 60% of itself, and typically moves a centre by 0.1 eV, or by 0.3 for an early metal's d and 0.7 for a metal's p."}, "notes": ["Our DFT code projects the states on free atoms' orbitals, made orthogonal by Löwdin's method, and our own script averages over energy, so counts and shares are approximate.", "A shell's centre is the mean energy of the middle 80% of its filled states, over all its element's atoms, and its marks are the means around their 10% and 90% points. Its count includes its share of the bonds, so a formally empty shell has one too.", "What a shell has below the lowest energy that is counted, as in the 2s bands of N, O and F, is left out, so its count can be short.", "Energies are from the valence-band top, and states are counted down to −12 eV, or −17 for Cs 5p. A shell may have gaps between its marks, so its centre is a mean and needn't be a level. Weight in a distant band can pull a mark far out, and the centre too.", "The shares of the highest filled and the lowest empty state are means over any states that are degenerate with them. Those within 0.3 eV can differ, since a flatter band nearby can outweigh that state.", "The rest of the states lies in shells that aren't named, such as most elements' outer s, or in no orbital, as between the atoms. Most metals' empty p shells aren't projected on, so their neighbours' counts and shares take in part of that weight.", "The empty d shell of Cs isn't projected on, so the other atoms' shares take in part of that weight.", "These states are calculated without spin–orbit coupling, which would split Cs 5p.", "The remaining notes are on the crystal's structure and ground state.", "The gap in r²SCAN is typically 20 to 30% too narrow, by our tests."], "structure": {"cell": {"a": 9.213, "b": 10.303, "c": 7.381, "beta": 114.36}, "sites": [["Cs", "4e", 0, 0.1003, 0.25], ["Na", "4e", 0, 0.6456, 0.25], ["N", "8f", 0.209, 0.3901, 0.2357], ["O", "8f", 0.0831, 0.354, 0.0973], ["O", "8f", 0.1676, 0.1791, 0.7087], ["O", "8f", 0.2148, 0.4958, 0.3233]], "relaxed_in": "r²SCAN", "starting_structure": "a calculated one from the Alexandria database"}, "values": {"filled_shells": {"Cs 5p": {"electrons_per_atom": 6.0, "centre_eV": -6.1, "lower_mark_eV": -6.7, "upper_mark_eV": -5.6}, "N 2p": {"electrons_per_atom": 1.8, "centre_eV": -7.73, "lower_mark_eV": -8.1, "upper_mark_eV": -7.0}, "O 2p": {"electrons_per_atom": 4.5, "centre_eV": -2.97, "lower_mark_eV": -8.1, "upper_mark_eV": -0.4}}, "shares_within_0.3_eV_of_the_valence_band_top_percent": {"O 2p": 99, "the rest": 1}, "shares_within_0.3_eV_of_the_conduction_band_bottom_percent": {"O 2p": 55, "N 2p": 38, "the rest": 7}, "shares_of_the_highest_filled_state_percent": {"O 2p": 100}, "shares_of_the_lowest_empty_state_percent": {"O 2p": 51, "N 2p": 38, "the rest": 11}}, "ground_state": {"method": "r²SCAN", "program": "our DFT code", "energy_above_hull_meV_per_atom": 24, "magnetic_order": "none"}, "notes_on_the_results": {"notes": ["The highest energy at which Cs 5p holds most of the states is −5.73 eV, and the next band begins 3.30 eV above that."]}, "run_times": {"this_property": ["Our DFT code, r²SCAN single point with density of states (20 atoms, 4×4×4 k-mesh, 9×9×9 k-mesh for the density of states): 76 s on 16 vCPUs (Intel Xeon)."]}}